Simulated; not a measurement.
{"formula": "Ba2Y2Zn8O13", "space_group": "Cm", "property": "refractive index and optical absorption", "method": {"name": "r²SCAN by independent particles, moved to HSE06's gap, without excitons, local fields, phonons or spin–orbit coupling", "program": "dft", "known_error": "In our tests on 54 crystals with direct gaps over 1.2 eV, it missed the refractive index measured below the gap by 3% on average, while Abbe numbers were about a quarter too high, and absorption near the edge was often only half the measured."}, "notes": ["The onsets share the error of HSE06's gap. In our tests on 31 oxides and halides of Zn, Cd, Ga, In, Ge, Sn or Sb, HSE06's gap was nearly always narrower than the measured one, by 0.55 eV on average.", "The remaining notes are on the crystal's structure and ground state.", "The gap of an oxide of Zn, Cd, In or tetravalent Sn in r²SCAN is often half the real one."], "caution": "The crystal's structure or ground state is in some doubt; see the notes after the results.", "structure": {"cell": {"a": 10.97, "b": 6.388, "c": 10.146, "beta": 90.23}, "sites": [["Ba", "2a", 0, 0, 0], ["Ba", "2a", 0.3312, 0, 0.4948], ["Y", "2a", 0.3061, 0, 0.1337], ["Y", "2a", 0.9953, 0, 0.6271], ["Zn", "2a", 0.5038, 0, 0.785], ["Zn", "2a", 0.6582, 0, 0.5516], ["Zn", "2a", 0.6858, 0, 0.065], ["Zn", "2a", 0.8381, 0, 0.3066], ["Zn", "4b", 0.0712, 0.2502, 0.3147], ["Zn", "4b", 0.2509, 0.2391, 0.8078], ["O", "2a", 0.1717, 0, 0.281], ["O", "2a", 0.1905, 0, 0.7101], ["O", "2a", 0.6616, 0, 0.2515], ["O", "2a", 0.674, 0, 0.7493], ["O", "2a", 0.8258, 0, 0.4964], ["O", "4b", 0.0486, 0.2704, 0.5032], ["O", "4b", 0.2091, 0.2314, -0.0024], ["O", "4b", 0.4174, 0.2591, 0.2154], ["O", "4b", 0.4294, 0.2631, 0.7912]], "relaxed_in": "r²SCAN", "starting_structure": "a calculated one from the Materials Project"}, "values": {"refractive_index_at_long_wavelengths": 1.9, "electronic_permittivity": 3.62, "refractive_index_at_589_nm": 1.95, "refractive_index_at_589_nm_by_polarisation": {"at 39° from a": 1.94, "along b": 1.95, "at 38° from c": 1.96}, "birefringence_at_long_wavelengths": 0.018, "birefringence_at_589_nm": 0.023, "abbe_number": 24, "onset_of_direct_absorption_at_1_per_μm_eV": 3.31, "onset_above_band_gap_eV": 0.1, "onset_of_direct_absorption_at_10_per_μm_eV": 4.76, "direct_absorption_at_589_nm_per_μm": 0, "efficiency_of_an_ideal_solar_cell_0.5_μm_thick_by_direct_absorption_percent": 2.2}, "ground_state": {"method": "r²SCAN", "program": "dft", "energy_above_hull_meV_per_atom": 45, "magnetic_order": "none"}, "notes_on_the_results": {"notes": ["Every transition is moved up by 1.12 eV, which makes the least direct gap 3.21 eV, as in HSE06. That is also its band gap.", "The transition across r²SCAN's least direct gap, at Γ, is weak: its Kane energy 2|p|²/m is 0.73 eV, as a mean over polarisations. The first transition at that point whose mean Kane energy is 1 eV or more lies 2.85 eV higher.", "Some polarisation reaches 1 per μm at 3.22 eV, and at 3.53 eV all of them do, a spread of 0.31 eV. The first polarisation lies along b and the last at 9° from c, 90° apart.", "Up to 10 eV, the mean ε₂, smoothed by 0.1 eV, has a peak of 3.7 at 8.3 eV.", "The remaining notes are on the crystal's structure and ground state.", "The crystal's relaxation moved far from the starting structure."]}, "run_times": {"this_property": ["HSE06 single point with band energies (25 atoms, 30 k-points, bands at 4 k-points): 42 s on 16 vCPUs (AMD EPYC).", "r²SCAN single point with independent-particle optics (25 atoms, 48 k-points, 24-point k-mesh for the optics, 204 bands, k·p interpolation between the k-points): 2.7 min on 4 vCPUs (AMD EPYC).", "r²SCAN single point with independent-particle optics (25 atoms, 48 k-points, 1 k-point for the optics, 56 empty bands): 78 s on 4 vCPUs (AMD EPYC).", "Together these used 27 vCPU-minutes."]}}